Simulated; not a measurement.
{"formula": "Na8P8O24·6H2O", "space_group": "P-1", "property": "band gap under pressure", "method": {"name": "r²SCAN, from cells of slightly less and more volume with the shape and atoms relaxed, at 0 K", "program": "dft", "known_error": "In our tests of r²SCAN on nine mostly stiff crystals without moments, the gap's dE/d ln V was on average 1.0 eV from the measured one and its dE/dP 7 meV per GPa, though a soft crystal's error per GPa can be many times that."}, "notes": ["The remaining notes are on the crystal's structure and ground state.", "The gap in r²SCAN is typically 20 to 30% too narrow, by our tests."], "caution": "Some of these results are doubtful; see the notes after them.", "values": {"gap_slope_with_pressure_meV_per_GPa": null, "gap_slope_with_log_volume_eV": null, "least_direct_gap_slope_with_log_volume_eV": null, "hydrostatic_bulk_modulus_GPa": 33.1}, "structure": {"cell": {"a": 6.569, "b": 10.001, "c": 11.146, "alpha": 104.36, "beta": 101.36, "gamma": 90.88}, "sites": [["Na", "2i", 0.0058, 0.1576, 0.1326], ["Na", "2i", 0.2542, 0.5313, 0.9133], ["Na", "2i", 0.3167, 0.0573, 0.3913], ["Na", "2i", 0.431, 0.2183, 0.7409], ["H", "2i", 0.0407, 0.8806, 0.1462], ["H", "2i", 0.1882, 0.1039, 0.9126], ["H", "2i", 0.2251, 0.3092, 0.533], ["H", "2i", 0.4519, 0.3541, 0.5329], ["H", "2i", 0.463, 0.9754, 0.1219], ["H", "2i", 0.4579, 0.842, 0.0114], ["P", "2i", 0.0892, 0.7244, 0.3084], ["P", "2i", 0.1791, 0.8587, 0.5884], ["P", "2i", 0.2768, 0.4793, 0.1979], ["P", "2i", 0.4689, 0.7461, 0.761], ["O", "2i", 0.0224, 0.8869, 0.6688], ["O", "2i", 0.0459, 0.0897, 0.9224], ["O", "2i", 0.0549, 0.7698, 0.4514], ["O", "2i", 0.0877, 0.3908, 0.1251], ["O", "2i", 0.1203, 0.3204, 0.7726], ["O", "2i", 0.2222, 0.5914, 0.3172], ["O", "2i", 0.223, 0.8307, 0.282], ["O", "2i", 0.3163, 0.9731, 0.5769], ["O", "2i", 0.3206, 0.738, 0.6262], ["O", "2i", 0.3424, 0.7366, 0.8568], ["O", "2i", 0.3654, 0.2799, 0.5415], ["O", "2i", 0.3714, 0.136, 0.2076], ["O", "2i", 0.4034, 0.5489, 0.1302], ["O", "2i", 0.4285, 0.3977, 0.2839], ["O", "2i", 0.4675, 0.1096, 0.9036]], "relaxed_in": "r²SCAN", "starting_structure": "a measured one from the Crystallography Open Database"}, "ground_state": {"method": "r²SCAN", "program": "dft", "energy_above_hull_meV_per_atom": 30, "band_gap_eV": 5.63, "magnetic_order": "none"}, "notes_on_the_results": {"notes": ["With 2% less and more volume (steps of 0.02 in ln V), and the shape and atoms relaxed, the pressure changes by +0.70 and −0.63 GPa, which is a bulk modulus of 33.1 GPa. Each 1% of volume changes a by 0.26%, b by 0.39% and c by 0.33%, and the angles too.", "The r²SCAN gap changes by +17 meV when squeezed and by −27 meV when stretched. Those make no single slope. The squeezed side alone gives a dE/d ln V of −0.83 eV and the stretched side −1.33, and neither counts as a result.", "The least direct gap changes by +2 meV when squeezed and by −16 meV when stretched. Those make no single slope. The squeezed side alone gives a dE/d ln V of −0.12 eV and the stretched side −0.81, and neither counts as a result."]}, "run_times": {"this_property": ["r²SCAN relaxation in a fixed cell, 9 runs (58 atoms, 60 k-points): from 1.8 min (8 steps) to 4.9 min (9 steps) on 16 vCPUs, summing to 28 min.", "r²SCAN single point with band energies, 3 runs (58 atoms, 16 k-points, bands at 50 k-points): 28 to 43 s each on 16 vCPUs (Intel Xeon), summing to 1.9 min.", "Together these used 7.8 vCPU-hours."]}}